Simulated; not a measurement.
{"series": "CHCHCHCHCCH* → CHCCHCHCHC* + H*, on the clean faces of conductors", "what_changes": "the face", "about": "These values are gathered from the members' own records, and the series may have further members that aren't given here. A pair of members is compared in the methods that have both. The methods disagree on it if two put it in opposite orders, each by more than any stated margin, and it's otherwise too close to tell if one is within that margin. Signs are counted likewise. A percentage is null where the mean size is within the margin. Agreement between methods doesn't show that they're right.", "quantities": [{"quantity": "the reaction's energy, in eV", "methods_and_checks": ["Plane-wave PAW DFT. rev-vdW-DF2 made the structures and vibrations, from starts that learned potentials proposed, and r²SCAN+rVV10, optB88-vdW and RPBE are single points on those structures. optB88-vdW is close kin to rev-vdW-DF2, so their agreement shows little, and RPBE has no dispersion, so it binds large fragments too weakly. A star marks what is adsorbed. Each fragment is alone in its cell on a clean face, where a film that grows is crowded and rough. Energies are electronic, with no zero-point energy unless they say so. Against 9 binding energies of H, O and small molecules on Ru, Rh and Ir, derived from measurements, the mean absolute error was 0.33 eV (29% of the mean size) in rev-vdW-DF2, 0.49 (43%) in r²SCAN+rVV10, 0.33 (29%) in optB88-vdW and 0.29 (25%) in RPBE. In rev-vdW-DF2, all of them were too strong. RPBE's error is mostly that of NH₃ and two alkanes, which it binds too weakly or not at all. In rev-vdW-DF2, 7 differences between them of over 0.2 eV (0.61 on average) were 25% off, and 100% had the right sign. So rev-vdW-DF2 missed our pass mark (0.2 eV and 25%, with differences under 50% off and 85% right in sign). Trends between faces are barely tested. No measured case had a halogen, a precursor or a large ligand, or was on Mo or a compound."], "members": [{"member": "Cu(111)", "rev-vdW-DF2": -0.02, "r²SCAN+rVV10": 0.03, "optB88-vdW": -0.07, "RPBE": -0.3}, {"member": "TiN(100)", "rev-vdW-DF2": 0.81, "r²SCAN+rVV10": 0.84, "optB88-vdW": 0.87, "RPBE": 0.92}], "agreement": {"margin": 0.05, "all methods but RPBE": {"on_each_member's_sign": {"agree": 1, "disagree": 0, "too_close_to_tell": 1}, "on_each_pair's_order": {"agree": 1, "disagree": 0}}, "all methods": {"on_each_member's_sign": {"agree": 1, "disagree": 0, "too_close_to_tell": 1}, "on_each_pair's_order": {"agree": 1, "disagree": 0}}, "r²SCAN+rVV10 against rev-vdW-DF2": {"on_each_member's_sign": {"agree": 1, "disagree": 0, "too_close_to_tell": 1}, "on_each_pair's_order": {"agree": 1, "disagree": 0}, "mean_difference": 0.04, "mean_absolute_difference_as_percent_of_the_mean_size": 9.6, "mean_absolute_difference_in_changes_between_members_as_percent_of_their_mean_size": 2.4}, "optB88-vdW against rev-vdW-DF2": {"on_each_member's_sign": {"agree": 1, "disagree": 0, "too_close_to_tell": 1}, "on_each_pair's_order": {"agree": 1, "disagree": 0}, "mean_difference": 0.005, "mean_absolute_difference_as_percent_of_the_mean_size": 13.3, "mean_absolute_difference_in_changes_between_members_as_percent_of_their_mean_size": 13.3}, "RPBE against rev-vdW-DF2": {"on_each_member's_sign": {"agree": 1, "disagree": 0, "too_close_to_tell": 1}, "on_each_pair's_order": {"agree": 1, "disagree": 0}, "mean_difference": -0.085, "mean_absolute_difference_as_percent_of_the_mean_size": 47.0, "mean_absolute_difference_in_changes_between_members_as_percent_of_their_mean_size": 47.0}}}, {"quantity": "the barrier, as the rise from the reactants to the highest of them, the top and the products, in eV", "methods_and_checks": ["Plane-wave PAW DFT. rev-vdW-DF2 made the structures and vibrations, from starts that learned potentials proposed, and r²SCAN+rVV10, optB88-vdW and RPBE are single points on those structures. optB88-vdW is close kin to rev-vdW-DF2, so their agreement shows little, and RPBE has no dispersion, so it binds large fragments too weakly. A star marks what is adsorbed. Each fragment is alone in its cell on a clean face, where a film that grows is crowded and rough. Energies are electronic, with no zero-point energy unless they say so. Against 15 barriers of small molecules on Ru, Rh, Ir and NiAl, derived from measurements (three are those of functionals that match molecular beams, one of them RPBE), the mean absolute error was 0.41 eV (46% of the mean size) in rev-vdW-DF2, 0.50 (55%) in r²SCAN+rVV10, 0.35 (39%) in optB88-vdW and 0.16 (18%) in RPBE. On average rev-vdW-DF2 put the 7 from the gas 0.56 eV (77%) too low, the 5 splittings on the surface 0.29 eV (31%) too low and the 3 recombinations 0.28 eV (22%) too high. In rev-vdW-DF2, 29 differences between them of over 0.2 eV (0.87 on average) were 58% off, and 86% had the right sign. So rev-vdW-DF2 missed our pass mark (0.2 eV and 25%, with differences under 50% off and 85% right in sign). RPBE met it. Trends between faces are barely tested. No measured case had a halogen, a precursor or a large ligand, or was on Mo or a silicide."], "members": [{"member": "Cu(111)", "rev-vdW-DF2": 0.58, "r²SCAN+rVV10": 0.69, "optB88-vdW": 0.56, "RPBE": 0.34}, {"member": "TiN(100)", "rev-vdW-DF2": 1.11, "r²SCAN+rVV10": 1.24, "optB88-vdW": 1.21, "RPBE": 1.36}], "agreement": {"margin": 0.05, "all methods but RPBE": {"on_each_member's_sign": {"agree": 2, "disagree": 0}, "on_each_pair's_order": {"agree": 1, "disagree": 0}}, "all methods": {"on_each_member's_sign": {"agree": 2, "disagree": 0}, "on_each_pair's_order": {"agree": 1, "disagree": 0}}, "r²SCAN+rVV10 against rev-vdW-DF2": {"on_each_member's_sign": {"agree": 2, "disagree": 0}, "on_each_pair's_order": {"agree": 1, "disagree": 0}, "mean_difference": 0.12, "mean_absolute_difference_as_percent_of_the_mean_size": 14.2, "mean_absolute_difference_in_changes_between_members_as_percent_of_their_mean_size": 3.8}, "optB88-vdW against rev-vdW-DF2": {"on_each_member's_sign": {"agree": 2, "disagree": 0}, "on_each_pair's_order": {"agree": 1, "disagree": 0}, "mean_difference": 0.04, "mean_absolute_difference_as_percent_of_the_mean_size": 7.1, "mean_absolute_difference_in_changes_between_members_as_percent_of_their_mean_size": 22.6}, "RPBE against rev-vdW-DF2": {"on_each_member's_sign": {"agree": 2, "disagree": 0}, "on_each_pair's_order": {"agree": 1, "disagree": 0}, "mean_difference": 0.005, "mean_absolute_difference_as_percent_of_the_mean_size": 29.0, "mean_absolute_difference_in_changes_between_members_as_percent_of_their_mean_size": 92.5}}}]}